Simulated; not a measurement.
{"formula": "BaTe", "space_group": "P6_3/mmc", "property": "band gap", "method": {"name": "HSE06, without phonons or spin–orbit coupling, but for the values that name the coupling", "program": "dft", "known_error": "In our tests on 150 semiconductors to which it gave 1 to 4 eV, HSE06 missed the measured gap by 0.3 eV on average, and was up to about 1 eV too narrow in ionic ones."}, "notes": ["The change that spin–orbit coupling makes to the gap is from HSE06 made self-consistent with it.", "In our tests on 16 gaps under 4 eV, HSE06 with the coupling was 0.2 eV narrower than measured on average, and it can be 1 eV narrower in an ionic crystal."], "structure": {"cell": {"a": 4.859, "c": 8.538}, "sites": [["Ba", "2a", 0, 0, 0], ["Te", "2c", "1/3", "2/3", 0.25]], "relaxed_in": "r²SCAN+rVV10", "starting_structure": "a calculated one from the Alexandria database"}, "values": {"band_gap_eV": 2.45, "gap_type": "indirect", "valence_top_at": "Γ", "conduction_bottom_at": "M", "least_direct_gap_eV": 2.53, "least_direct_gap_at": "Γ", "band_gap_with_spin_orbit_eV": 2.15, "least_direct_gap_with_spin_orbit_eV": 2.24}, "ground_state": {"method": "r²SCAN+rVV10", "program": "dft", "energy_above_hull_meV_per_atom": 81, "band_gap_eV": 2.05, "band_gap_with_spin_orbit_eV": 1.78, "magnetic_order": "none"}, "notes_on_the_results": {"notes": ["The remaining notes are on the crystal's structure and ground state.", "The crystal lies 81 meV per atom above another structure of this formula, a measured one (COD 9008602) in space group Fm-3m."]}, "run_times": {"this_property": ["HSE06 single point with band energies (4 atoms, 75 k-points, bands at 3 k-points): 19 s on 16 vCPUs (Intel Xeon).", "HSE06 single point (4 atoms, 32 k-points): 4 s on 16 vCPUs (AMD EPYC).", "HSE06+SOC single point (4 atoms, 32 k-points): 13 s on 16 vCPUs (AMD EPYC).", "Together these used 9.6 vCPU-minutes."]}}